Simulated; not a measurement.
{"film": "amorphous In–Ga–Zn oxide (In:Ga:Zn = 1:2:1)", "defect": "an oxygen vacancy", "method": "Plane-wave PAW DFT in VASP 6.6.1, with the potentials In_d, Ga_d_GW, Zn, O and H, at 450 eV, in a periodic amorphous cell of about 72 metal atoms, made self-consistent at the one k-point (¼, ¼, ¼). Each run begins with a rough one in PBEsol, which in a charged cell gives a BRMIX warning, as it starts from neutral atoms. Every run is a single point at a structure that r²SCAN relaxed in our DFT code, in a cell that a learned potential had quenched. A defect's structure is a minimum from a search about one site. It needn't be the lowest there, nor its charge the stable one. The cell has one defect for about 100 O, and a uniform background cancels any charge. Its O are matched to the perfect film's by the least movement, which also names any vacant site, and a distance from the defect is from the nearest of that site and its H. r²SCAN and LAK are meta-GGAs, and HSE06 is a screened hybrid. A shift is a core electron's binding energy, as XPS sees it, less its element's mean in the perfect cell. An initial-state shift has no hole, and is that of the depth of r²SCAN's 1s level, for the metals too. A shift with the hole comes from the cost in total energy of taking an electron from one atom's O 1s, In 3d, Ga 2p or Zn 2p shell and out of the cell, while the valence electrons relax, without spin, and the atoms and the other core electrons are held. That cost less the 1s level's depth is set against its mean over eight O, or two atoms of that metal, drawn at random from the perfect cell, and the difference is added to the initial-state shift. A defect's cell is aligned with the perfect one on the levels of the half of the atoms that lie furthest from the defect. The atoms described are any hydroxyl's O, the nearest metal to any H on metal and, where electrons are trapped, the nearby metal or pair of metals whose spheres gain most s electrons in r²SCAN. Beside an H, those must also match the metals that hold the electrons in our DFT code. If that leaves no O or no metal, the most changed one is added, which is that within 4 Å whose 1s level the defect moves most, up or down. In, Ga and Zn count as bonded to O within 2.65, 2.35 and 2.5 Å, and to H within 2.45, 2.2 and 2.25, and H to O within 1.3.", "film's_making": "The film is modelled by 8 cubic, periodic and stoichiometric cells of 171 atoms, with no surface and no hydrogen of their own. A learned potential cooled each from a melt, at 10 K/ps from 1,900 to 700 K, at no pressure. r²SCAN relaxed the cells to zero pressure, though a cube keeps a shear stress of about 1 GPa, and aged them: it put a vacancy (neutral, and +2) or a proton at each O, or a hydride beside each metal atom, relaxed, undid that and relaxed again, and kept any form that was over 0.04 eV lower with no O–O or metal–metal bond. A wider search can still find lower ones. A sputtered or ALD film isn't made so, and its structure may differ.", "known_errors": "An initial-state shift can have the wrong sign beside a defect: in our first 450 or so defects, r²SCAN's hole added 0.4 to 1.0 eV at a hydroxyl, and took 0.3 to 1.0 eV from a metal with trapped electrons, 0.2 ± 0.1 from a hydride's metal and 0.1 ± 0.2 from an O beside a vacancy. Beside a charged defect that was alone, with no free carriers, the shifts would be roughly 0.2 eV higher for each positive charge and lower for each negative one, which can be 100% of them, and that isn't added. The few drawn atoms leave the zero of the shifts with a hole unsure by about 0.04 eV, or 8% of a shift of 0.5 eV. In five defects' cells, a cutoff of 600 eV or four k-points moved r²SCAN's shifts by at most 0.01 eV, or 2% of their mean size. Between gases, such shifts were within about 5% of those of PySCF with all electrons, though each metal had only two or three gases. No larger cell was tried, and no second code has repeated a film.", "lab_check": "Against hydroxyls' measured O 1s shifts in eight crystalline hydroxides and oxyhydroxides, r²SCAN's were 14% (0.16 eV) off on average, mostly too small, which passes our bar of 25%. LAK's and HSE06's were 12% off. In amorphous InGaZnO₄, ZnGa₂O₄ and ZnAl₂O₄, seven separations of O 1s from a metal's line, less the same in that metal's own oxide, were 92% (0.23 eV) off in r²SCAN, which misses that bar, though the sources themselves scatter by 0.1 to 0.3 eV. The shifts of metal–metal bonds in GaSe and InSe had the right sign and were 33% too small, but are too few for a test. No shift at a vacancy or a hydride was checked.", "series": "XPS shifts: oxygen vacancies in amorphous In–Ga–Zn oxide (In:Ga:Zn = 1:2:1)", "cell": {"name": "cell 2, site 124", "atoms_with_no_defect": "In18 Ga36 Zn18 O99", "side_Å": 12.88, "film's_density_g/cm³": 5.66}, "charge": "+2", "metals_about_the_vacant_site_in_the_perfect_film": "Ga2Zn", "atoms_within_4_Å_of_the_defect_or_described_below,_by_their_numbers_in_this_cell,_xyz_in_Å": "the vacant site: 0.00 0.00 0.00; Zn 64: 1.35 -0.46 -1.56; O 120: 2.51 -0.64 -0.07; Ga 19: -2.27 -1.43 0.22; O 167: -1.56 -1.23 1.88; O 93: 1.06 1.21 2.27; O 84: 1.28 1.32 -2.17; O 97: 0.75 -2.69 0.81; Ga 47: 0.53 2.60 1.24; O 123: -2.92 0.32 -0.21; O 85: -0.94 2.93 0.30; O 105: -1.75 -2.40 -1.23; Ga 50: -2.51 1.99 0.56; Ga 43: -0.01 -2.12 2.50; O 91: 1.01 -2.10 -2.32; Ga 48: 2.46 -2.03 1.14; O 138: 2.23 2.60 0.38; O 99: -2.31 1.71 2.39; Ga 46: 2.65 2.28 -1.38", "about_this_form": ["A wider search in r²SCAN has since found a lower form at this site and charge.", "The film doesn't go back once this defect is undone, so its changes include a lasting rearrangement."], "atoms": [{"line": "O 1s of atom 105", "is": "the most changed O within 4 Å", "neighbours_(and_how_many_O_each_metal_has)": "Ga at 1.82 Å (4 O), In at 2.06 Å (4 O), In at 2.24 Å (5 O)", "from_the_defect_Å": 3.21, "in_the_perfect_film": "Ga at 1.84 Å (4 O), In at 2.14 Å (4 O), In at 2.26 Å (5 O)", "moved_from_there_Å": 0.29, "initial-state_shift_in_r²SCAN_eV": -0.48, "of_which_the_change_from_the_perfect_film_eV": -0.66, "shift_with_the_hole_eV": {"r²SCAN": -0.43, "LAK": -0.41, "HSE06": -0.42}}, {"line": "Zn 2p of atom 64", "is": "the most changed metal within 4 Å", "neighbours": "O at 1.84, 1.88 and 1.90 Å; nearest metal Zn at 3.02 Å", "from_the_defect_Å": 2.11, "in_the_perfect_film": "O at 1.89, 1.97, 1.98 and 2.00 Å; nearest metal Ga at 3.07 Å", "moved_from_there_Å": 0.29, "initial-state_shift_in_r²SCAN_eV": 0.6, "of_which_the_change_from_the_perfect_film_eV": 0.76, "shift_with_the_hole_eV": {"r²SCAN": 0.44, "LAK": 0.37, "HSE06": 0.47}}], "other_atoms_within_4_Å": {"columns": "the atom (and its neighbours), its distance from the defect in Å, its initial-state shift in r²SCAN, and the change in that from the perfect film, in eV", "rows": ["O 120 (Ga2Zn) 2.59 0.01 -0.14", "Ga 19 (4 O) 2.69 -0.06 -0.35", "O 167 (InGa2) 2.74 -0.20 -0.39", "O 93 (Ga2Zn, was Ga3) 2.78 -0.04 0.20", "O 84 (InGaZn) 2.84 0.30 0.31", "O 97 (Ga3) 2.90 0.20 -0.07", "Ga 47 (4 O) 2.93 0.38 0.33", "O 123 (Ga3) 2.95 0.78 -0.05", "O 85 (Ga2, was Ga3) 3.10 0.14 0.36", "Ga 50 (4 O) 3.25 0.29 0.03", "Ga 43 (5 O) 3.27 -0.16 -0.34", "O 91 (InZn2) 3.29 -0.09 0.13", "Ga 48 (4 O) 3.39 -0.13 -0.28", "O 138 (Ga3) 3.45 0.40 0.17", "O 99 (InGa2) 3.74 0.14 -0.10", "Ga 46 (4 O) 3.76 0.09 0.14"]}, "initial-state_shifts_in_r²SCAN_of_the_cell's_98_O": {"mean_change_from_the_perfect_film_of_the_11_within_4_Å_eV": -0.02, "greatest_eV": {"here": 0.79, "at_the_same_sites_in_the_perfect_film": 0.82}, "number_over_+0.8_eV": {"here": 0, "at_the_same_sites_in_the_perfect_film": 1}}, "rough_addition_to_the_shifts_beside_the_defect_if_it_were_alone,_with_no_background_or_free_carriers,_as_a_point_charge_in_the_film's_calculated_static_permittivity_eV": 0.43, "mean_seconds_for_one_hole_on_16_vCPUs,_with_the_last_two_starting_from_r²SCAN's_orbitals": {"the start in PBEsol": 288, "r²SCAN": 605, "LAK": 618, "HSE06": 2940}, "run_times": ["r²SCAN ground state, with core levels and field gradients, in VASP, 2 runs (170 to 171 atoms): 584 to 745 s each on 16 vCPUs (AMD EPYC, Intel Xeon).", "single points with a core hole in r²SCAN, then LAK, then HSE06, in VASP, 2 runs (170 atoms): 3,971 to 4,936 s each on 16 vCPUs (AMD EPYC, Intel Xeon).", "LAK ground state, with core levels and field gradients, in VASP (170 atoms): 911 s on 16 vCPUs (Intel Xeon).", "HSE06 ground state, with core levels and field gradients, in VASP (170 atoms): 5,339 s on 16 vCPUs (Intel Xeon)."]}